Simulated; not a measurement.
{"formula": "Ca2AcPaSb4", "space_group": "P2/m", "property": "refractive index and optical absorption", "method": {"name": "r²SCAN+rVV10 by independent particles, moved to HSE06's gap, without excitons, local fields, phonons or spin–orbit coupling", "program": "dft", "known_error": "In our test on PbTe, whose gap spin–orbit coupling nearly closes, this method falsely made it a solar cell of 28% efficiency."}, "notes": ["If p, d or f levels of Pa and Sb form a band edge, spin–orbit coupling mixes them, which can brighten a weak or forbidden transition, though not one that parity forbids, and can shrink the spread between polarisations. r²SCAN+rVV10 misplaces the f levels of Pa, so the transitions from or to them are unreliable.", "The onsets share the error of HSE06's gap. In our three tests on gaps that end in an empty f level, HSE06 without spin–orbit coupling lay 0 to 1.1 eV above the measured optical gap.", "The remaining notes are on the crystal's structure and ground state.", "Few compounds of Pa have been made, so a missing competing phase is likelier than usual.", "The ground state's two gaps alone don't show whether spin–orbit coupling has inverted the bands."], "caution": "Some of these results are doubtful; see the notes after them.", "values": {"refractive_index_at_long_wavelengths": 3.98, "electronic_permittivity": 15.9, "refractive_index_at_589_nm": 3.22, "refractive_index_at_589_nm_by_polarisation": {"nearly perpendicular to the ab plane": 3.12, "along b": 3.31, "at 3° from a": 3.23}, "birefringence_at_long_wavelengths": 0.232, "birefringence_at_589_nm": 0.183, "abbe_number": null, "onset_of_direct_absorption_at_1_per_μm_eV": 0.59, "onset_above_band_gap_eV": 0.13, "onset_of_direct_absorption_at_10_per_μm_eV": 1.16, "direct_absorption_at_589_nm_per_μm": 38, "efficiency_of_an_ideal_solar_cell_0.5_μm_thick_by_direct_absorption_percent": 11.8}, "structure": {"cell": {"a": 7.761, "b": 4.581, "c": 7.943, "beta": 109.72}, "sites": [["Ca", "1a", 0, 0, 0], ["Ca", "1f", 0, 0.5, 0.5], ["Ac", "1e", 0.5, 0.5, 0], ["Pa", "1g", 0.5, 0, 0.5], ["Sb", "2m", 0.2515, 0, 0.7283], ["Sb", "2n", 0.2614, 0.5, 0.2721]], "relaxed_in": "r²SCAN+rVV10", "starting_structure": "a calculated one from the Alexandria database"}, "ground_state": {"method": "r²SCAN+rVV10", "program": "dft", "energy_above_hull_meV_per_atom": 48, "magnetic_order": "none"}, "notes_on_the_results": {"notes": ["Spin–orbit coupling takes much of HSE06's least direct gap, so this spectrum, which lacks it, may be far from the real one.", "Every transition is moved up by 0.06 eV, which makes the least direct gap 0.54 eV, as in HSE06. The band gap in HSE06 is 0.46 eV, and without phonons nothing is absorbed between the two.", "The transition across r²SCAN+rVV10's least direct gap, at Γ, is weak: its Kane energy 2|p|²/m is 0.44 eV, as a mean over polarisations. That is summed over the 2 transitions within about 0.03 eV of the lowest. The first transition at that point whose mean Kane energy is 1 eV or more lies 0.74 eV higher.", "Some polarisation reaches 1 per μm at 0.56 eV, and at 0.89 eV all of them do, a spread of 0.33 eV. The first polarisation lies at 53° from a and the last at 7° from a, 60° apart.", "Up to 8 eV, the mean ε₂, smoothed by 0.1 eV, has peaks of 17 at 1.6 eV and 12 at 4.6 eV.", "Light of 589 nm lies above the direct gap, so the index there is the real part of a complex one, which we haven't tested and which can change fast with the wavelength. The mean index doesn't rise from 656 nm to 486, where it is 3.27 and 2.75, so it has no Abbe number.", "Sunlight (AM1.5G) offers 66.8 mA/cm² above the band gap of 0.46 eV, of which a film 500 nm thick on a mirror, with no reflection at its front, absorbs 61.0 by direct transitions. With only the radiative loss of a perfect absorber with that gap, a film's efficiency would be 11.8%.", "Spin–orbit coupling, which is left out, narrows the least direct gap by 0.22 eV, and may move the onsets by as much. A solar cell's efficiency could be far from this one.", "Spin–orbit coupling may invert these bands, which would make this spectrum's edge false.", "The remaining notes are on the crystal's structure and ground state.", "In r²SCAN+rVV10, a gap as narrow as this crystal's is often half the real one, or less."]}, "run_times": {"this_property": ["HSE06 single point with band energies (8 atoms, 54 k-points, bands at 9 k-points): 7.1 min on 16 vCPUs (Intel Xeon).", "r²SCAN+rVV10 single point with independent-particle optics, 2 runs (8 atoms, 120 k-points): 2.0 min (1 k-point for the optics, 46 empty bands) and 39 min (81 empty bands, k·p interpolation between the k-points) on 4 vCPUs (Intel Xeon).", "Together these used 4.6 vCPU-hours."]}}